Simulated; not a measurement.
{"formula": "Ca3Hf2ZrN6", "space_group": "C2/m", "property": "refractive index and optical absorption", "method": {"name": "r²SCAN by independent particles, moved to HSE06's gap, without excitons, local fields, phonons or spin–orbit coupling", "program": "dft", "known_error": "In our tests on 54 crystals with direct gaps over 1.2 eV, it missed the refractive index measured below the gap by 3% on average, while Abbe numbers were about a quarter too high, and absorption near the edge was often only half the measured."}, "notes": ["The onsets share the error of HSE06's gap. In our tests on 150 semiconductors to which it gave 1 to 4 eV, HSE06 missed the measured gap by 0.3 eV on average, and was up to about 1 eV too narrow in ionic ones.", "Coordinates of k are in the reciprocal axes of the conventional cell."], "caution": "Some of these results are doubtful; see the notes after them.", "structure": {"cell": {"a": 5.697, "b": 9.867, "c": 5.901, "beta": 108.77}, "sites": [["Ca", "2a", 0, 0, 0], ["Ca", "4g", 0, 0.3333, 0], ["Hf", "4h", 0, 0.1667, 0.5], ["Zr", "2d", 0, 0.5, 0.5], ["N", "4i", 0.2357, 0, 0.7136], ["N", "8j", 0.2389, 0.3322, 0.7136]], "relaxed_in": "r²SCAN", "starting_structure": "a calculated one from the Alexandria database"}, "values": {"refractive_index_at_long_wavelengths": 2.73, "electronic_permittivity": 7.47, "refractive_index_at_589_nm": 3.16, "refractive_index_at_589_nm_by_polarisation": {"perpendicular to the ab plane": 3.04, "along a": 3.22, "along b": 3.22}, "birefringence_at_long_wavelengths": 0.15, "birefringence_at_589_nm": 0.177, "abbe_number": null, "onset_of_direct_absorption_at_1_per_μm_eV": 2.26, "onset_above_band_gap_eV": 0.83, "onset_of_direct_absorption_at_10_per_μm_eV": 2.38, "direct_absorption_at_589_nm_per_μm": 0, "efficiency_of_an_ideal_solar_cell_0.5_μm_thick_by_direct_absorption_percent": 9.7}, "ground_state": {"method": "r²SCAN", "program": "dft", "energy_above_hull_meV_per_atom": 1, "magnetic_order": "none"}, "notes_on_the_results": {"notes": ["Every transition is moved up by 0.67 eV, which makes the least direct gap 2.26 eV, as in HSE06. The band gap in HSE06 is 1.43 eV, and without phonons nothing is absorbed between the two.", "The transition across r²SCAN's least direct gap, at the zone-boundary point k = (0.5, 0.5, −0.5), is allowed: its Kane energy 2|p|²/m is 3.61 eV, as a mean over polarisations. That is summed over the 2 transitions within about 0.03 eV of the lowest.", "Up to 9 eV, the mean ε₂, smoothed, has a peak of 6.9 at 4.6 eV.", "The mean index rises by 0.3160 from 656 to 486 nm, for an Abbe number of 6.9, which doesn't count, since the crystal absorbs at or near those wavelengths.", "Sunlight (AM1.5G) offers 31.6 mA/cm² above the band gap of 1.43 eV, of which a film 500 nm thick on a mirror, with no reflection at its front, absorbs 9.6 by direct transitions. With only the radiative loss of a perfect absorber with that gap, a film's efficiency would be 9.7%. With so indirect a gap a real film also absorbs with a phonon's help, as silicon does, and could be far more efficient.", "Spin–orbit coupling, which is left out, narrows the least direct gap by 0.09 eV, and may move the onsets by as much.", "The remaining notes are on the crystal's structure and ground state.", "At its size, the gap in r²SCAN is typically 20 to 40% too narrow, by our tests, and can be under half the real one."]}, "run_times": {"this_property": ["HSE06 single point with band energies, 2 runs (12 atoms, 100 k-points): 34 s (bands at 2 k-points) and 34 s (bands at 1 k-point) on 16 vCPUs (AMD EPYC).", "r²SCAN single point with independent-particle optics, 2 runs (12 atoms, 6×6×6 k-mesh): 28 s (1 k-point for the optics, 48 empty bands) and 12 min (65 empty bands) on 4 vCPUs (AMD EPYC).", "Together these used 68 vCPU-minutes."]}}